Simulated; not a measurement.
{"what": "The passage of one Ag atom through graphene with a divacancy whose 4 rim atoms each carry one H.", "series": ["Metals through graphene with a divacancy whose 4 rim atoms each carry one H (the metal changes)", "Ag through openings in graphene (the opening changes)"], "method": "Plane-wave PAW DFT in our DFT code, with a smooth cutoff about 510 eV, Gaussian smearing of 0.05 eV, a dipole correction and a search for lower electronic states at each minimum and top. Structures, and every value that names no other method, are from r²SCAN+rVV10 on a shifted 2×2 k-mesh, at its own lattice constant. The values of HSE06+rVV10, rev-vdW-DF2, RPBE are single points at those structures, and not their own minima or saddles. HSE06's rVV10 has our DFT code's own fitted damping. RPBE has no dispersion. Each value under energies includes the change that r²SCAN+rVV10 gave on a shifted 4×4 k-mesh. The periodic cell is neutral, with one guest, and the sheet free-standing, with no substrate, metal film or field. Energies are static, with no zero-point or thermal terms, and with collinear spin and no spin–orbit coupling.", "search": "The learned potential PET-MAD-S 1.6 proposed the structures: it dropped the atom on up to ten spots of each face (or of one, where they're alike) and put it at 16 random places in the sheet, all within 2.5 Å of the defect's middle, and relaxed 7 ways through, of which 1 had its minima relaxed in DFT. The minima and tops given here were then relaxed in r²SCAN+rVV10, with every atom free and the cell fixed, the tops by a climbing elastic band. The atom was also dropped into the widest channel in r²SCAN+rVV10 itself. The path is the lowest over all those hops, which may be joined through copies by symmetry. Hops that looked far lower than the highest weren't climbed. No path was tried on which the atom stays behind in place of one of the sheet's, so a lower route may exist. The landings and the path were chosen on the coarser k-mesh. In choosing the deepest minimum, one more within 0.15 eV of the lowest was also compared on the finer one.", "lab_check": "The barriers are unchecked, as we found no measured one for a metal's passage through a known opening. Against related measurements, mostly on supported sheets or bulk crystals, r²SCAN+rVV10 missed two of our marks. Taking a top under the free atom's energy plus 0.3 eV as passable, it gave 4 of 5 reported outcomes (3 of them inferred with DFT's help), but not the only one that was blocked, Au at bilayer silica. For K on graphene it gave a binding 46% (0.46 eV) stronger, and a height just over 7% lower, than those on graphite, against marks of 25% and 7%. It met our marks on 6 bond lengths in graphene's holes (1.2% off on average; 4 are EXAFS fits of N-doped carbon powders) and on adatoms' sites and magnetism (5 of 6 right, but not Co's site).", "known_errors": "The search can miss a lower path or minimum. A second one, with other random starts and twice the effort, moved 5 of 58 random cases' barriers by over 0.1 eV: one down by 0.4 eV (53%), and four up by 8 to 14%. Another learned potential led DFT to a barrier over 0.1 eV lower in 2 of 27 (by 4 to 5%), and to such a deeper minimum in 1 of 28 (by 7% of its binding). Cells about twice as large moved 10 barriers by 0.05 eV on average (1.5% of their mean, but 45% of the smallest), and their binding energies by up to 7%, though the cases that depend most on the k-mesh weren't among them. In 4 cases VASP, on the same structures, differed by up to 0.02 eV in the barrier (at most 8%) and up to 0.13 eV in the binding energy (29% of that one).", "definitions": "A minimum counts if the guest has pulled none of the sheet's atoms from its place and lies within 3.3 Å of the defect's axis, or else only where no other was found. A landing is the lowest such one that an atom dropped from that side relaxed into, which can lie within the sheet, or at which the proposed paths stopped at over 0.5 Å from the middle on that side, if the way from there has the same top. A barrier is the path's top over that landing, so it leaves out the energy to get away again afterwards. The binding energy is the free atom's and the empty sheet's, less that of the deepest minimum that counts, which needn't lie on the path. A height is over the sheet's middle plane, as that lies about the atom. The solid metal is fcc Ag.", "empty_sheet": {"cell": "C70H4", "unstrained_lattice_constant_A": 2.455, "faces_are_alike": true, "widest_straight_channel_radius_to_the_nuclei_A": 1.35, "buckling_A": 1.16, "cell_moment_muB": {"r²SCAN+rVV10": 0.0, "HSE06+rVV10": 0.0, "rev-vdW-DF2": 0.0, "RPBE": 0.0}, "work_function_of_the_upper_face_eV": 4.27, "about": "This is the lowest form that was found from starts near the plain cut. One whose atoms have hopped to other sites could be lower.", "largest_move_as_the_opening_relaxed_A": 1.48}, "free_atom_moment_muB": {"r²SCAN+rVV10": 1.0, "HSE06+rVV10": 1.0, "rev-vdW-DF2": 1.0, "RPBE": 1.0}, "energies": {"barrier_from_above_eV": {"r²SCAN+rVV10": 2.32, "HSE06+rVV10": 2.56, "rev-vdW-DF2": 2.42, "RPBE": 2.67}, "binding_energy_eV": {"r²SCAN+rVV10": 0.44, "HSE06+rVV10": 0.31, "rev-vdW-DF2": 0.35, "RPBE": -0.06}, "top_over_the_free_atom_eV": {"r²SCAN+rVV10": 1.88, "HSE06+rVV10": 2.25, "rev-vdW-DF2": 2.07, "RPBE": 2.73}, "deepest_minimum_over_the_solid_metal_eV": {"r²SCAN+rVV10": 2.73}, "top_over_the_solid_metal_eV": {"r²SCAN+rVV10": 5.05}, "deepest_minimum_over_an_adatom_on_the_perfect_sheet_eV": {"r²SCAN+rVV10": -0.16, "HSE06+rVV10": -0.14, "rev-vdW-DF2": -0.18, "RPBE": -0.18}, "top_over_an_adatom_on_the_perfect_sheet_eV": {"r²SCAN+rVV10": 2.16, "HSE06+rVV10": 2.43, "rev-vdW-DF2": 2.24, "RPBE": 2.49}}, "agreement": {"barrier_from_above": "The 4 functionals span 0.35 eV (15% of r²SCAN+rVV10's value), and agree on the sign.", "binding_energy": "The 4 functionals span 0.50 eV (114% of r²SCAN+rVV10's value), and differ in sign.", "top_over_the_free_atom": "The 4 functionals span 0.85 eV (45% of r²SCAN+rVV10's value), and agree on the sign."}, "rates": {"about": "log₁₀ of the passages a second of an atom at the upper landing, by Arrhenius's law with an assumed, and not calculated, attempt frequency of 10¹³ per second. It leaves out getting away on the far side, and the atom's leaving by easier ways.", "at_100_C": {"r²SCAN+rVV10": -18.3, "HSE06+rVV10": -21.6, "rev-vdW-DF2": -19.7, "RPBE": -23.1, "spread_in_decades": 4.7}, "at_400_C": {"r²SCAN+rVV10": -4.4, "HSE06+rVV10": -6.2, "rev-vdW-DF2": -5.1, "RPBE": -7.0, "spread_in_decades": 2.6}}, "landing_from_above": {"height_A": 2.63, "nearest_neighbours_A": {"C": [2.31]}, "guest_hirshfeld_moment_muB": 0.63, "guest_bader_charge_e": 0.11, "largest_move_of_a_sheet_atom_A": 0.13, "cell_moment_muB": {"r²SCAN+rVV10": 1.0, "HSE06+rVV10": 1.0, "rev-vdW-DF2": 1.0, "RPBE": 1.0}, "work_function_of_the_upper_face_eV": 4.18}, "top_of_the_path": {"height_A": 0.0, "nearest_neighbours_A": {"H": [2.07, 2.07, 2.07, 2.07], "C": [2.25, 2.25, 2.25, 2.25]}, "guest_hirshfeld_moment_muB": 0.05, "guest_bader_charge_e": 0.57, "largest_move_of_a_sheet_atom_A": 0.78, "cell_moment_muB": {"r²SCAN+rVV10": 1.0, "HSE06+rVV10": 1.0, "rev-vdW-DF2": 0.73, "RPBE": 0.89}, "about_the_moments": "On the finer k-mesh r²SCAN+rVV10 gives the cell 0.49 μB, so these moments, and the splitting of any levels, come partly from the coarser one.", "work_function_of_the_upper_face_eV": 3.9, "energy_of_bending_the_sheet_alone_eV": 2.19}, "path": {"about": "From above to below, in r²SCAN+rVV10, without the finer mesh. Energies count from the landing from above, and the images' include the smearing's entropy.", "steps": [{"minimum_eV": 0.0, "height_A": 2.63, "nearest_neighbours_A": {"C": [2.31]}}, {"hop": "climbed", "top_eV": 2.39, "images_height_A": [2.63, 2.83, 2.6, 1.83, 0.0, -1.79, -2.58, -2.86, -2.63], "images_eV": [0.0, 0.14, 0.09, 0.73, 2.38, 0.83, 0.09, 0.15, 0.0], "images_cell_moment_muB": [1.0, 1.0, 1.0, 1.0, 1.0, 1.0, 1.0, 1.0, 1.0], "its_dips_relaxed": [{"minimum_eV": 0.08, "height_A": 2.57, "nearest_neighbours_A": {"H": [2.61], "C": [2.85, 2.94, 3.04]}}, {"minimum_eV": 0.08, "height_A": -2.56, "nearest_neighbours_A": {"H": [2.62], "C": [2.86, 2.93, 3.07]}}]}, {"minimum_eV": 0.0, "height_A": -2.63, "nearest_neighbours_A": {"C": [2.31]}}], "crosses_this_far_from_the_axis_A": 0.0}, "structures": {"about": "Cartesian positions in Å, from r²SCAN+rVV10, of the guest and of 24 of the sheet's atoms about its way.", "cell": [[14.728, 0.0, 0.0], [-7.364, 12.755, 0.0], [0.0, 0.0, 14.0]], "empty": ["C -1.83 2.49 0.25", "C -0.61 1.87 0.58", "C 1.84 -3.91 -0.16", "C 0.61 -1.87 -0.58", "C 1.83 -2.49 -0.25", "C 1.92 0.40 0.58", "C 3.07 -0.34 0.25", "C 0.61 2.52 0.52", "C 1.87 1.79 0.52", "C 0.62 3.92 0.30", "C 3.05 -1.76 0.00", "C 3.08 2.50 0.30", "C -4.30 -0.36 -0.16", "C -3.08 -2.50 -0.30", "C -3.07 0.34 -0.25", "C -1.92 -0.40 -0.58", "C -3.05 1.76 0.00", "C -0.62 -3.92 -0.30", "C -1.87 -1.79 -0.52", "C -0.61 -2.52 -0.52", "H -1.04 0.14 -0.86", "H -0.64 0.83 0.86", "H 1.04 -0.14 0.86", "H 0.64 -0.83 -0.86"], "landing_from_above": ["Ag 2.31 0.25 2.99", "C -1.83 2.49 0.24", "C -0.62 1.87 0.58", "C 1.84 -3.91 -0.16", "C 0.61 -1.86 -0.57", "C 1.83 -2.48 -0.24", "C 1.93 0.39 0.71", "C 3.08 -0.35 0.28", "C 0.61 2.52 0.52", "C 1.87 1.80 0.55", "C 0.62 3.92 0.28", "C 3.05 -1.75 -0.01", "C 3.08 2.50 0.33", "C -4.30 -0.36 -0.16", "C -3.08 -2.50 -0.30", "C -3.07 0.34 -0.25", "C -1.92 -0.40 -0.57", "C -3.05 1.76 0.00", "C -0.62 -3.92 -0.30", "C -1.87 -1.79 -0.52", "C -0.61 -2.52 -0.52", "H -1.03 0.14 -0.85", "H -0.64 0.83 0.88", "H 1.01 -0.14 0.83", "H 0.63 -0.82 -0.85"], "top_of_the_path": ["Ag 0.00 0.00 0.00", "C -1.83 2.49 0.36", "C -0.66 1.93 0.93", "C 1.83 -3.91 -0.23", "C 0.66 -1.93 -0.93", "C 1.83 -2.49 -0.36", "C 2.00 0.40 0.93", "C 3.07 -0.34 0.36", "C 0.62 2.56 0.86", "C 1.91 1.82 0.86", "C 0.63 3.93 0.50", "C 3.03 -1.75 0.00", "C 3.09 2.51 0.50", "C -4.30 -0.37 -0.23", "C -3.09 -2.51 -0.50", "C -3.07 0.34 -0.36", "C -2.00 -0.40 -0.93", "C -3.03 1.75 0.00", "C -0.63 -3.93 -0.50", "C -1.91 -1.82 -0.86", "C -0.62 -2.56 -0.86", "H -1.33 0.17 -1.58", "H -0.82 1.06 1.58", "H 1.33 -0.18 1.58", "H 0.82 -1.06 -1.58"]}, "run_times": ["relaxation with r²SCAN+rVV10 in our DFT code (2 atoms): 4 s on 8 vCPUs (AMD EPYC).", "starting structures, relaxed by the learned potential PET-MAD-S 1.6 (74 atoms): 76 s on 4 vCPUs (AMD EPYC).", "r²SCAN+rVV10 relaxations in our DFT code, with searches for lower electronic states, 19 runs (74 to 75 atoms): 94 to 639 s each on 16 vCPUs (AMD EPYC, Intel Xeon).", "a search for resting places and paths, by the learned potential PET-MAD-S 1.6 (75 atoms): 1,261 s on 8 vCPUs (AMD EPYC).", "r²SCAN+rVV10 climbing elastic band in our DFT code, with a search for lower electronic states at its top (75 atoms): 3,147 s on 16 vCPUs (Intel Xeon).", "single points in our DFT code, with searches for lower electronic states, by r²SCAN+rVV10, rev-vdW-DF2, RPBE, 5 runs (1 to 75 atoms): 39 to 1,029 s each on 16 vCPUs (AMD EPYC, Intel Xeon, Intel Xeon 6975P-C).", "HSE06+rVV10 single point in our DFT code, started from r²SCAN+rVV10's, with searches for lower electronic states, 4 runs (1 to 75 atoms): 16 to 34 s each on one H200.", "single points in our DFT code, with searches for lower electronic states, by r²SCAN+rVV10 (74 atoms): 169 s on 16 vCPUs (AMD EPYC).", "r²SCAN+rVV10 relaxation of the solid metal in our DFT code (1 atoms): 7 s on 8 vCPUs (AMD EPYC)."]}